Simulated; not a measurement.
{"formula": "Ti3Fe2Sn3", "space_group": "P-62m", "property": "electric field gradients and quadrupole couplings", "method": {"name": "r²SCAN", "program": "dft", "known_error": "In our tests on 74 crystals, none a known magnet or with a U, 83 quadrupole couplings lay typically 10% from the measured ones, but small ones can be far off, and in four salts with nearly degenerate d orbitals Fe's Mössbauer splittings were mostly 1.6 to 3 times too large."}, "notes": ["The gradients are for atoms at rest. Vzz is the tensor's principal value of largest size. A coupling is the size of eQVzz/h, for the isotope's tabulated quadrupole moment Q (Stone, IAEA, INDC(NDS)-0833, 2021).", "Spin–orbit coupling is left out, which can move the gradients at and beside Sn. In our tests it moved some heavy elements' by next to nothing, and Bi's in Bi₂Se₃ by over half.", "The gradients are those of the magnetic state, whose order, uneven filling of the orbitals or slight distortion can give a site a gradient or an asymmetry that the structure's symmetry forbids. Where it makes a site's atoms differ, the largest is given. An NQR line leaves out the hyperfine field of that order, which would split it.", "The remaining notes are on the crystal's structure and ground state.", "r²SCAN puts the magnetic metals Cr, Fe and Co too low in energy beside many of their compounds, so one that has been made can seem unstable, most of all where that element is among its competing phases.", "r²SCAN can give a metal moments that are too large, or that the real one lacks, and can choose the wrong order."], "caution": "Some of these results are doubtful; see the notes after them.", "structure": {"cell": {"a": 7.111, "c": 3.138}, "sites": [["Ti", "3f", 0.4027, 0, 0], ["Fe", "2d", "1/3", "2/3", 0.5], ["Sn", "3g", 0.7432, 0, 0.5]], "relaxed_in": "r²SCAN", "starting_structure": "a calculated one from the Alexandria database"}, "values": {"sites": {"Ti": {"Vzz_1e21_V_per_m2": 4.21, "asymmetry": 0.14, "Vzz_axis": "at right angles to c", "isotope": "49Ti", "quadrupole_coupling_size_MHz": 25.1, "highest_NQR_line_MHz": 5.38}, "Fe": {"Vzz_1e21_V_per_m2": -1.4, "asymmetry": 0.0}, "Sn": {"Vzz_1e21_V_per_m2": -11.8, "asymmetry": 0.65}}}, "ground_state": {"method": "r²SCAN", "program": "dft", "energy_above_hull_meV_per_atom": 95, "magnetic_order": "antiferromagnetic"}, "notes_on_the_results": {"notes": ["Among the atoms of Ti, Vzz lies along 3 different directions.", "At Fe and Sn, a coarser mesh of k-points may change the gradient by up to a quarter, or by 0.04 × 10²¹ V/m² where it is small."]}, "run_times": {"this_property": ["r²SCAN single point with electric field gradients, 2 runs (8 atoms, spin-polarised): 65 s (1,620 k-points) and 2.1 min (3,744 k-points) on 16 vCPUs (AMD EPYC)."]}}